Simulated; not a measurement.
{"formula": "Eu5O4(SeO3)2I3", "space_group": "C2/m", "property": "orbital make-up of the electronic states", "method": {"name": "r²SCAN, with Löwdin's projections of the states", "program": "our DFT code", "known_error": "In our tests on 61 crystals, our DFT code and VASP agreed within 0.05 eV on a centre and 1 point on a share nine times in ten, but another choice of orbitals often changes a share by 10 to 60% of itself, and typically moves a centre by 0.1 eV, or by 0.3 for an early metal's d and 0.7 for a metal's p."}, "notes": ["Our DFT code projects the states on free atoms' orbitals, made orthogonal by Löwdin's method, and our own script averages over energy, so counts and shares are approximate.", "A shell's centre is the mean energy of the middle 80% of its filled states, over all its element's atoms, and its marks are the means around their 10% and 90% points. Its count includes its share of the bonds, so a formally empty shell has one too.", "What a shell has below the lowest energy that is counted, as in the 2s bands of N, O and F, is left out, so its count can be short.", "Energies are from the Fermi level, and states are counted down to −12 eV. A shell may have gaps between its marks, so its centre is a mean and needn't be a level. Weight in a distant band can pull a mark far out, and the centre too.", "Densities of states are of both spins, and are converged to about 5%, except beside narrow peaks and in dips. Those at the Fermi level are averaged over about 0.1 eV, so beside a steep edge they take in its tail.", "The rest of the states lies in shells that aren't named, such as most elements' outer s, or in no orbital, as between the atoms. Most metals' empty p shells aren't projected on, so their neighbours' counts and shares take in part of that weight.", "The d shell of Eu is wide enough to take in part of the neighbours' states, so its weight in the filled states and at the Fermi level can be too high.", "These states are calculated without spin–orbit coupling, which would split Eu 4f, I 5p and Se 4p.", "The remaining notes are on the crystal's structure and ground state.", "r²SCAN can make the volume of a compound of divalent Eu 5% too small. It also binds trivalent Eu too weakly, by about 0.6 eV for each Eu atom beyond its usual error, in our test against measurement.", "r²SCAN can choose the wrong magnetic order in a metal."], "caution": "The crystal's structure or ground state is in some doubt; see the notes after the results.", "structure": {"cell": {"a": 12.669, "b": 5.546, "c": 11.007, "beta": 94.42}, "sites": [["Eu", "2a", 0, 0, 0], ["Eu", "4i", 0.2959, 0, 0.0952], ["Eu", "4i", 0.3841, 0, 0.7878], ["Se", "4i", 0.0758, 0, 0.7207], ["I", "2d", 0, 0.5, 0.5], ["I", "4i", 0.1986, 0, 0.3698], ["O", "4i", 0.2034, 0, 0.7728], ["O", "8j", 0.0379, 0.2364, 0.8108], ["O", "8j", 0.1475, 0.2509, 0.0533]], "relaxed_in": "r²SCAN", "starting_structure": "a guess, made by putting other elements into another crystal's structure, and relaxing or resizing it with learned potentials"}, "values": {"filled_shells": {"Eu 5d": {"electrons_per_atom": 1.2, "centre_eV": -3.23, "lower_mark_eV": -7.3, "upper_mark_eV": -1.4}, "Eu 4f": {"electrons_per_atom": 6.3, "centre_eV": -1.17, "lower_mark_eV": -2.0, "upper_mark_eV": -0.6}, "Se 4p": {"electrons_per_atom": 2.1, "centre_eV": -6.04, "lower_mark_eV": -7.1, "upper_mark_eV": -2.4}, "I 5p": {"electrons_per_atom": 5.3, "centre_eV": -1.26, "lower_mark_eV": -2.6, "upper_mark_eV": -0.4}, "O 2p": {"electrons_per_atom": 4.8, "centre_eV": -3.16, "lower_mark_eV": -6.3, "upper_mark_eV": -1.5}}, "states_at_the_fermi_level_per_eV_per_atom": 0.55, "mean_states_per_eV_per_atom_in_ranges_from_the_fermi_level": {"−1.5 to 0 eV": 1.28, "−0.3 to 0 eV": 0.39, "0 to 0.3 eV": 0.67, "0 to 1.5 eV": 0.17}, "shares_at_the_fermi_level_percent": {"Eu 4f": 74, "I 5p": 17, "O 2p": 6, "Eu 5d": 2, "the rest": 1}, "states_at_the_fermi_level_per_eV_per_atom_of_its_element": {"Eu 5d": 0.035, "Eu 4f": 1.62, "Se 4p": 0.021, "I 5p": 0.61, "O 2p": 0.066}}, "ground_state": {"method": "r²SCAN", "program": "our DFT code", "energy_above_hull_meV_per_atom": 0, "magnetic_order": "ferromagnetic", "kind_of_order_is_decided_in_this_method": false}, "notes_on_the_results": {"notes": ["Within 1.5 eV of the Fermi level the density of states, per eV and atom and averaged over about 0.1 eV, is highest (2.32) at −0.80 eV. It stays above half of that from −0.97 to −0.58 eV. Within 1.5 eV of the Fermi level it is lowest (0.000) at the upper end of that range.", "The remaining notes are on the crystal's structure and ground state.", "Its Eu has a moment of about 6 μB, which marks it as trivalent, or nearly so. The real trivalent ion has no moment in its ground state, since its orbital moment, which is left out here, cancels its spin. r²SCAN also puts its one empty majority-spin 4f level at or just above the Fermi level, which closes any real gap or makes it far too narrow.", "The magnetic order is undecided, since the lowest states are too close to rank with confidence.", "r²SCAN puts europium's filled 4f states too high, which often closes a gap, and then makes its magnetic order unreliable. In that functional the crystal's electrons nearly fill whole bands, so the real one may well be a semiconductor.", "Spin–orbit coupling takes the ground state's density of states at the Fermi level from 0.55 to 0.74 per eV per atom. So large a change may come from a sharp peak, and is then unreliable."]}, "run_times": {"this_property": ["Our DFT code, r²SCAN single point with density of states (20 atoms, 196 k-points, 1,014-point k-mesh for the density of states, spin-polarised): 12 min on 16 vCPUs (Intel Xeon)."]}}